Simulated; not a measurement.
{"formula": "K2UOs3O12", "space_group": "C2", "property": "magnetic ground state among collinear orders", "method": {"name": "r²SCAN", "program": "dft", "known_error": "On oxides and halides that come out as metals without a U in our tests, it told rightly whether a magnet has a net moment or is an antiferromagnet in 25 of 44, and gave moments to 32 of 38 that have no magnetic order. Its competing phases and elements may have used any of our builds. Put on one zero, their energies agreed within 0.13 meV per atom in nine of ten, but about one magnetic run in fifty ended in another state."}, "notes": ["The moments are spins alone, and a site's is that within a sphere whose radius is about 0.4 of its atom's shortest bond. That holds only a third to three quarters of a 4d or 5d ion's spin.", "A label such as Os1 counts that element's sites, in the structure's order.", "The values with spin–orbit coupling rest on a further run, with no atom moved and the spins started along c. All the others leave it out.", "Without a U, r²SCAN can turn an insulating oxide or halide with moments into a metal.", "The magnetic orders were compared without spin–orbit coupling, which is strong on Os, and can change which is lowest.", "r²SCAN can give a metal moments that are too large, or that the real one lacks, and can choose the wrong order."], "caution": "Some of these results are doubtful; see the notes after them.", "structure": {"cell": {"a": 12.41, "b": 7.213, "c": 7.464, "beta": 123.92}, "sites": [["K", "4c", 0.1233, 0, 0.8576], ["U", "2a", 0, 0.4286, 0], ["Os", "2b", 0, 0.4225, 0.5], ["Os", "4c", 0.2497, 0.1736, 0.4998], ["O", "4c", 0.0766, 0.4159, 0.8106], ["O", "4c", 0.114, 0.2223, 0.5407], ["O", "4c", 0.1177, 0.6026, 0.5333], ["O", "4c", 0.1292, 0.2176, 0.1897], ["O", "4c", 0.1347, 0.6298, 0.1886], ["O", "4c", 0.195, 0.9216, 0.4616]], "relaxed_in": "r²SCAN", "starting_structure": "a calculated one from the Alexandria database"}, "values": {"magnetic_order": "antiferromagnetic", "kind_of_order_is_decided_in_this_method": true, "net_moment_μB_per_formula_unit": 0.0, "site_moments_μB": {"Os1": [0.6, -0.6], "Os2": [0.65, -0.65], "O2": [0.06, -0.06], "O4": [0.05, -0.05], "O5": [0.03, -0.03], "O1": [0.05, -0.05]}, "with_spin_orbit": {"sizes_of_spin_moments_μB": {"Os": 0.59}}, "without_it_on_the_same_k_points": {"sizes_of_spin_moments_μB": {"Os": 0.64}}, "list_of_orders": [{"order": "spins opposed in half of the Os1–Os2 pairs at 3.59 Å, all of the Os2–Os2 pairs at 3.61 Å, none at 6.20 Å and all at 6.52 Å", "energy_meV_per_magnetic_atom": -16.1}, {"order": "the ground state's order (spins opposed in half of the Os1–Os2 pairs at 3.59 Å, all of the Os2–Os2 pairs at 3.61 Å, none at 6.20 Å and none at 6.52 Å)", "energy_meV_per_magnetic_atom": -15.4}, {"order": "spins opposed in all of the Os1–Os2 pairs at 3.59 Å, none of the Os2–Os2 pairs at 3.61 Å, none at 6.20 Å and none at 6.52 Å", "energy_meV_per_magnetic_atom": 0}]}, "ground_state": {"method": "r²SCAN", "program": "dft", "energy_above_hull_meV_per_atom": 23}, "notes_on_the_results": {"notes": ["By their coarse meshes of k-points, the list's energies can be several meV off.", "The crystal's relaxation began in space group R-3m with 18 atoms in the primitive cell, and didn't keep that symmetry.", "Spins are opposed in half of the Os1–Os2 pairs at 3.59 Å and in all of the Os2–Os2 pairs at 3.61 Å. The spins form (010) layers 1.8 Å apart, two up and two down. The pairs that O bridges at over 140° are Os–O–Os at 3.60 Å (145 to 149°), all opposed.", "This is the lowest state found from 21 collinear starts. The list's distances and energies, per Os, are from rougher runs with fewer k-points, on one structure close to the final one. With the two compared states relaxed and with the full k-points, this state lies 39 meV per Os below the state without moments. The order that is lowest in the list has no final run to set against this one, so the pattern of the opposed spins is in doubt. The comparison of the orders leaves out another run of the search, which is ferrimagnetic, with a net 0.6 μB per formula unit, and lies 6.9 meV per Os above this state, though it may have another k-mesh. The list leaves out further states, from +2.3 up.", "The state without moments gains 20 meV per Os by a distortion that changes the crystal's symmetry, to which an opposed order led, and the comparison allows for that."]}}